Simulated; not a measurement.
{"formula": "Cs2AtBr7", "space_group": "I4/mmm", "property": "relaxed structure and formation energy", "method": {"name": "r²SCAN+rVV10", "program": "our DFT code", "known_error": "On compounds with a large volume per atom in our tests, it missed measured formation enthalpies by 0.06 eV per atom and volumes by 1.7% on average."}, "notes": ["A learned potential took the relaxation's first steps, and DFT finished it. No distortion of lower symmetry was looked for, except any that an order of spins or orbitals brings, so the crystal may be unstable against one.", "The values with spin–orbit coupling rest on a further run, with no atom moved. All the others leave it out. In our tests on six compounds, our DFT code and VASP differed by 0.01 eV per atom on average in the coupling's effect on the formation energy.", "The hull is built from a list of measured and predicted phases of these elements, in the same method. Most of those were relaxed by a learned potential and then loosely by DFT, which in a few left the potential's cell as it was.", "A label such as Br1 counts that element's sites, in the structure's order.", "The formation energy is relative to bcc Cs, solid At₂ (a calculated form, as the solid has never been made) and solid Br₂.", "Our list of phases has no other structure of this formula, so none was compared.", "Nearly all the compounds of At from which the hull is built are copies of like elements' compounds, so a missing competing phase is likelier than usual.", "Spin–orbit coupling, left out unless a result names it, is strong in At. In our r²SCAN tests it raised four astatides' formation energies by 0.2 eV per At atom, lowered KAtF₄'s by as much, and narrowed the astatides' gaps by up to 0.9 eV.", "Astatine has no stable isotope, so this crystal is radioactive.", "The gap of a halide in r²SCAN+rVV10 is typically 25 to 35% too narrow, by our tests.", "With spin–orbit coupling a gap in r²SCAN+rVV10 is usually too narrow, so it needn't be nearer the real one than the gap without."], "structure": {"cell": {"a": 8.404, "c": 11.776}, "sites": [["Cs", "4d", 0, 0.5, 0.25], ["At", "2a", 0, 0, 0], ["Br", "2b", 0, 0, 0.5], ["Br", "4e", 0, 0, 0.2823], ["Br", "8h", 0.2311, 0.2311, 0]], "relaxed_in": "r²SCAN+rVV10", "before_relaxation": {"source": "a guess, made by putting other elements into another crystal's structure, with its cell estimated from like compounds, by learned potentials and a fit to DFT's volumes", "space_group": "I4/mmm", "cell": {"a": 8.567, "c": 11.866}, "sites": [["Cs", "4d", 0, 0.5, 0.25], ["At", "2a", 0, 0, 0], ["Br", "2b", 0, 0, 0.5], ["Br", "4e", 0, 0, 0.2854], ["Br", "8h", 0.2274, 0.2274, 0]]}}, "values": {"formation_energy_eV_per_atom": -0.898, "energy_above_hull_meV_per_atom": 63, "band_gap_eV": 1.78, "gap_is_direct": true, "least_direct_gap_eV": 1.78, "density_g_per_cm3": 4.13, "volume_Å3_per_atom": 41.58, "magnetic_order": "none", "formation_energy_with_spin_orbit_eV_per_atom": -0.913, "band_gap_with_spin_orbit_eV": 1.48, "least_direct_gap_with_spin_orbit_eV": 1.58, "dimensions_of_bonding": 3, "is_polar": false, "nearest_neighbours_Å": {"Br–Br": 2.56, "At–Br": 2.75, "Cs–Br": 4.19}, "neighbours": {"Cs": "12 Br (8 at 4.19 and 4 at 4.22 Å) [CsBr₁₂ cuboctahedron]", "At": "4 Br at 2.75 Å", "Br1": "2 Br at 2.56 Å (180° apart)", "Br2": "1 Br at 2.56 Å and 4 Cs at 4.22 Å", "Br3": "1 At at 2.75 Å and 4 Cs at 4.19 Å"}, "lowest_mixture_of_other_formulas": [{"formula": "CsAtBr4", "space_group": "C2/c", "share_of_atoms": 0.6, "formation_energy_eV_per_atom": -0.867, "structure_is_by_analogy": true}, {"formula": "CsBr3", "space_group": "Pnma", "share_of_atoms": 0.4, "formation_energy_eV_per_atom": -1.102, "structure_is_from": "the Materials Project"}], "energy_above_that_mixture_meV_per_atom": 63}, "notes_on_the_results": {"notes": ["The relaxed crystal is itself among the listed phases, one built by analogy with a form of Cs₂IBr₇.", "No moments survive from a start with parallel spins.", "The band gap is direct, at the zone-boundary point k = (0.5, 0, 0.5). Here k is in the reciprocal axes of the conventional cell."]}, "run_times": {"relaxation_and_ground_state": ["The learned potential PET-MAD, first guess at the structure, which DFT may not use (10 atoms): 13 s on 4 vCPUs (AMD EPYC).", "Our DFT code, r²SCAN+rVV10 single point, 2 runs (10 atoms): 19 s (16 k-points) and 68 s (3×3×3 k-mesh, spin-polarised) on 4 vCPUs (Intel Xeon).", "Our DFT code, r²SCAN+rVV10 relaxation (10 atoms, 3×3×3 k-mesh, 11 steps): 3.3 min on 4 vCPUs (Intel Xeon).", "Our DFT code, r²SCAN+rVV10 relaxation (10 atoms, 5×5×5 k-mesh, 4 steps): 43 s on 16 vCPUs (Intel Xeon).", "Our DFT code, r²SCAN+rVV10 single point with band energies, 3 runs (10 atoms, 3×3×3 k-mesh): from 14 s (bands at 42 k-points) to 23 s (bands at 44 k-points) on 16 vCPUs (Intel Xeon), summing to 53 s.", "Our DFT code, r²SCAN+rVV10 single point with band energies (10 atoms, 3×3×3 k-mesh, bands at 5 k-points): 24 s on 4 vCPUs (Intel Xeon).", "Our DFT code, r²SCAN+rVV10+SOC single point with band energies, 2 runs (10 atoms, 16 k-points): 39 s (bands at 10 k-points) and 4.1 min (with a search for the band edges over many further k-points) on 16 vCPUs (Intel Xeon).", "Together these used 2.0 vCPU-hours."]}}